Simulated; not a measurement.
{"formula": "TiAgAl6", "space_group": "P-6m2", "property": "Bader charges", "method": {"name": "r²SCAN, with Bader's analysis of the density", "program": "our DFT code", "known_error": "In our tests on over 100 crystals, our DFT code's and VASP's mean charges of an element differed by 0.01 e in the median, and by about 0.3 e at most, in perchlorates, where our DFT code's match a calculation with all the electrons."}, "notes": ["Sites are numbered by element in the order of the structure's list, and are given only where an element's atoms differ by 0.05 e or more.", "A Bader charge is not an oxidation state: in a salt it's usually smaller, and in an alloy it also counts how the atoms share the space.", "Our own script averages the atoms' charges, and gives any maximum of the density on a bond between two like atoms of a non-metal or metalloid to those atoms.", "Electrons between the atoms, as in an electride, count as an atom's unless the density has a maximum there."], "values": {"mean_charges_e": {"Ti": 0.91, "Ag": -1.03, "Al": 0.02}, "charges_of_unlike_sites_e": {"Al1": -0.03, "Al2": 0.07}, "mean_basin_volumes_Å3": {"Ti": 12.3, "Ag": 21.3, "Al": 16.1}}, "structure": {"cell": {"a": 5.54, "c": 4.894}, "sites": [["Ti", "1a", 0, 0, 0], ["Ag", "1d", "1/3", "2/3", 0.5], ["Al", "3j", 0.5007, 0.4993, 0], ["Al", "3k", 0.837, 0.163, 0.5]], "relaxed_in": "r²SCAN", "starting_structure": "a calculated one from the Open Quantum Materials Database"}, "ground_state": {"method": "r²SCAN", "program": "our DFT code", "energy_above_hull_meV_per_atom": 114, "magnetic_order": "none"}, "run_times": {"this_property": ["Our DFT code, r²SCAN single point with Bader charges (8 atoms, 810 k-points): 16 s on 4 vCPUs (AMD EPYC)."]}}